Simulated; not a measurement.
{"formula": "Fr2PtH4", "space_group": "I4/mmm", "property": "spin–orbit splittings at the band edges", "method": {"name": "r²SCAN with spin–orbit coupling", "program": "dft", "known_error": "In our tests on 11 semiconductors with no atom heavier than tellurium, r²SCAN's split-off energies were typically 5% under the measured ones (in Carrier and Wei, arXiv:cond-mat/0403409), while its gaps are usually too narrow, and its spin splittings have had only one test against measurement (Sakano et al., arXiv:1205.3005)."}, "notes": ["The bands, and so the gap, were made self-consistent with spin–orbit coupling, with no atom moved.", "The crystal has an inversion, which with time reversal keeps every level twofold, so no band's spins are split.", "Coordinates of k are in the reciprocal axes of the conventional cell.", "The remaining notes are on the crystal's structure and ground state.", "Nearly all the compounds of Fr from which the hull is built are copies of like elements' compounds, so a missing competing phase is likelier than usual.", "The gap in r²SCAN+rVV10 is typically 20 to 30% too narrow, by our tests.", "With spin–orbit coupling a gap in r²SCAN+rVV10 is usually too narrow, so it needn't be nearer the real one than the gap without."], "structure": {"cell": {"a": 6.221, "c": 8.878}, "sites": [["Fr", "4d", 0, 0.5, 0.25], ["Pt", "2a", 0, 0, 0], ["H", "8h", 0.1875, 0.1875, 0]], "relaxed_in": "r²SCAN+rVV10", "starting_structure": "a guess, made by putting other elements into another crystal's structure, with its cell estimated from like compounds, by learned potentials and a fit to DFT's volumes"}, "values": {"r²SCAN_gap_without_the_coupling_eV": 2.54, "r²SCAN_gap_with_the_coupling_eV": 2.27, "valence_top_at": "zone-boundary point k = (0.5, 0.5, 0.5)", "conduction_bottom_at": "near k = (0, 0, 0.71)", "valence_spin_splitting_meV": 0, "valence_spin_splitting_coefficient_α_eV_Å": 0, "conduction_spin_splitting_meV": 0, "conduction_spin_splitting_coefficient_α_eV_Å": 0}, "ground_state": {"method": "r²SCAN+rVV10", "program": "dft", "energy_above_hull_meV_per_atom": 6, "magnetic_order": "none"}, "notes_on_the_results": {"notes": ["Without the coupling, the valence edge at the zone-boundary point k = (0.5, 0.5, 0.5) has three levels within 396 meV. With it, the second pair of levels there lies 293 meV lower than the first, and the third 865 meV lower. The closest fit to one threefold level has a split-off energy of 656 meV. That doesn't count as a value, since levels so far apart may be unrelated, and fit by chance.", "Without the coupling, the conduction edge isn't a threefold level that lies clear of the other bands, so it gets no split-off energy.", "The remaining notes are on the crystal's structure and ground state.", "The crystal lies 6 meV per atom above another structure of this formula, one built by analogy with a form of Cs₂PtH₄, in space group P4_2/mnm."]}, "run_times": {"this_property": ["r²SCAN single point, 2 runs (7 atoms): 5 s (75 k-points) and 9 s (6×6×6 k-mesh) on 4 vCPUs (Intel Xeon).", "r²SCAN single point with band energies, 3 runs (7 atoms, 75 k-points): from 7 s (bands at 25 k-points) to 10 s (bands at 61 k-points) on 4 vCPUs (Intel Xeon), summing to 24 s.", "r²SCAN+SOC single point with band energies (7 atoms, 75 k-points, with a search for the band edges over many further k-points): 59 s on 16 vCPUs (Intel Xeon).", "Together these used 18 vCPU-minutes."]}}